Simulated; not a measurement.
{"subject": "A step of wet etching: the Si–F bond of Si(SiH₃)₃–F, attacked in water by H₃PO₄, with 3 further water molecules", "context": "The cluster is a free molecule that stands for one site of silicon after a halogen's etch, with no lattice to hold it. The etchant is met in hot phosphoric acid. Clusters and etchants are crossed systematically, so this needn't be a workable etch, and one step's rate isn't a film's etch rate.", "cluster_smiles": "[SiH3][Si:1]([SiH3])([SiH3])[F:2]", "etchant_smiles": "[OH:3]P(O)(O)=O", "numbered_atoms": "1 is the centre, 2 leaves it, and 3 or an atom like it attacks. Protons on N, O, S and halogens are free to move, so the names are of the starting forms.", "total_charge": 0, "method": {"search": "A learned potential (OrbMol-v2), with a correction for the solvent that we fitted to DFT, searched at random for the complexes, intermediates and saddles, with protons passing directly or by way of the other molecules. It kept only paths on which the named etchant breaks the named bond, though a water may bind the centre too, and which leave the cluster's other bonds whole. So an attack by another of the molecules, on another bond or on a capping group may be faster. Most of that search ran on a quicker network that we taught to copy the potential, which then refined the lowest. All structures are closed shells, so no path by way of radicals, or of the solid's own electrons and holes, was searched.", "structures_and_vibrations": "B3LYP-D4 in PySCF, in a C-PCM continuum of water with SMD's radii (but at least 2 Å for metals), then converged the lowest candidates, followed each saddle downhill to both its ends by relaxations in short steps, and gave the vibrations, by differences of its forces. Its basis is def2-SVP on H to F, and def2-TZVP on heavier atoms without the main groups' f functions, with diffuse functions on N, chalcogens and halogens. Every structure, vibration and energy here is from DFT or beyond. ", "energies": "Final energies are single points by PySCF, in the def2-TZVPD basis with density fitting, in SMD's continuum of water at 25 °C, with SMD18's radii for Br and I and at least 2 Å for each metal. Elements past Kr have def2's scalar-relativistic core potentials, and there is no other relativity, no spin–orbit coupling and no counterpoise correction. The second continuum is C-PCM, with 1.2 times the van der Waals radii (1.32 Å for H, and at least 2.4 Å for metals) and no surface tensions. The values in a vacuum are on the same structures. There most ions with two or more negative charges don't bind their last electrons, which only the basis holds in. CCSD(T) is a composite estimate of its basis limit in a vacuum, with ωB97M-V's solvation energy added: Hartree–Fock in quadruple zeta, MP2's correlation extrapolated from triple and quadruple zeta (both by PySCF), and Psi4's DLPNO-CCSD(T) less its local MP2 in triple zeta, with its normal cut-offs, but for a tight one on pairs and looser ones on triples. The bases are jun-cc-pV(n+d)Z for H, B to F and Al to Cl, cc-pwCVnZ for the d block, and aug-cc-pwCVnZ less its highest diffuse shell for the heavier p block, with core potentials from Cu on. The d block's outer cores and the heavier p block's d shells are correlated, and other cores are frozen. On 14 small reactions of ours, the local approximation was 0.014 eV (0.6% of their mean size) from canonical CCSD(T) on average, and at most 0.04 eV (3%), and bound every complex a little too weakly.", "charges_and_bond_orders": "Charges, Wiberg's bond orders (both in intrinsic atomic orbitals) and frontier levels are ωB97M-V's in SMD. Atoms are numbered by their lines in that point's own structure, and angles are in degrees.", "free_energies": "A free energy adds to each method's energy the zero-point and thermal terms of a rigid rotor and harmonic oscillator, with Grimme's free-rotor entropy for soft modes, at 1 mol/L. Each state is the lowest arrangement that was found for it, with no symmetry number or entropy of conformers, so values are for one bond. Changes of conformer and of hydrogen bonds, the moves of protons away from an intermediate's centre or within the reactants' and products' complexes, and a metal's uptake of water are all taken to be fast.", "barriers_and_rates": "The barrier is the largest rise in free energy along the path, from the separate reactants, their complex, or any intermediate that is reached before that rise's top. B3LYP-D4, with estimated thermal terms, judges which minima off the path are so reached. But where such a minimum seemed deep enough to raise the barrier, and its way in lay within about 30 kJ/mol of that top, ωB97M-V at 25 °C settles it for all methods. Every method's barrier is along the path that is lowest by ωB97M-V, which needn't be its own lowest. Rates are Eyring's, with no tunnelling or recrossing. The continuum is that of pure water at 25 °C at every temperature, which is a rough stand-in for a hot or concentrated bath, and its own entropy is counted in the energy. Bringing molecules together costs a gas's entropy here, so a barrier from the separate reactants probably grows too fast with temperature, by roughly 15 kJ/mol in 100 K, and these rates give no reliable activation energy."}, "known_errors": "These calculations missed their check against measurements, in every method. On 31 measured rates of molecules in water, ωB97M-V's barriers are 13 kJ/mol (17%) off on average, which is over a hundredfold in rate. It orders 49 of 53 clearly different pairs of molecules' rates rightly, but its differences are about as far off as the measured ones are large. Against 19 etch rates of Si, Ge and their compounds, each taken as one site's barrier, it's 27 kJ/mol (30%) off, and orders only 16 of 21 clear pairs rightly, so it doesn't predict selectivities. Its 22 activation energies are 30 kJ/mol (51%) too low on average. No molecule tested an oxidation, fluoride's attack on Si, or any bond of Si or Ge but Si–O, and nothing tested HfO₂, ZrO₂, a low-k film or any III–V compound but AlN. In our own tests, three new searches in place of the one, with an earlier and less thorough way of following them up, moved 102 barriers by 4 kJ/mol (6%) on average, 13 of them by over 10, and by at most 26. Converging and vibrating the structures again in a triple-zeta basis on every atom moved 21 smaller cases' barriers by 1.2 kJ/mol (1.4%) on average, and by at most 4. The forces leave out the grid's response. Adding it, on a finer grid, moved 34 structures' free energies by 0.3 kJ/mol on average (0.4% of a typical barrier), and by at most 3.", "separate_reactants": {"about": "The zero of every level is the cluster alone at 1 mol/L, and the etchant together with its waters at 1 mol/L, each in the continuum.", "cluster": {"centre": "Si2", "centre's_charge": 0.55, "centre's_neighbours": [{"atoms": "Si2–F1", "group": "F, which leaves", "length_ang": 1.655, "bond_order": 0.59, "charge": -0.59, "hydrogen_bonds_accepted": 0}, {"atoms": "Si2–Si3", "group": "SiH₃", "length_ang": 2.353, "bond_order": 0.97, "charge": 0.38, "angle_from_the_leaving_atom": 108}, {"atoms": "Si2–Si4", "group": "SiH₃", "length_ang": 2.353, "bond_order": 0.97, "charge": 0.38, "angle_from_the_leaving_atom": 108}, {"atoms": "Si2–Si5", "group": "SiH₃", "length_ang": 2.353, "bond_order": 0.97, "charge": 0.38, "angle_from_the_leaving_atom": 108}], "highest_filled_eV": -9.659, "lowest_empty_eV": 0.557}, "etchant_with_its_waters": {"molecules": "H₃PO₄ + 3 H₂O", "highest_filled_eV": -11.023, "imaginary_modes_counted_as_real_per_cm": ["14i"]}}, "mechanism": "associative: the centre takes a new group, and the bond breaks afterwards", "lowest_path_found": [{"point": "the reactants' complex", "molecules": "Si₄H₉F + H₃PO₄ + 3 H₂O", "free_energy_at_25_C_kJ_per_mol": {"ωB97M-V": 19.7, "PBE0-D3(BJ)": 24.6, "r²SCAN-D4": 25.9, "LC-ωPBE-D3(BJ)": 20.8, "ωB97M-V in C-PCM": 19.4}, "energy_without_thermal_terms_by_ωB97M-V_kJ_per_mol": -42.3, "centre": "Si2", "centre's_charge": 0.55, "centre's_neighbours": [{"atoms": "Si2–F5", "group": "F, which leaves", "length_ang": 1.677, "bond_order": 0.54, "charge": -0.62, "hydrogen_bonds_accepted": 0}, {"atoms": "Si2–Si1", "group": "SiH₃", "length_ang": 2.347, "bond_order": 0.97, "charge": 0.39, "angle_from_the_leaving_atom": 105}, {"atoms": "Si2–Si3", "group": "SiH₃", "length_ang": 2.348, "bond_order": 0.97, "charge": 0.4, "angle_from_the_leaving_atom": 105}, {"atoms": "Si2–Si4", "group": "SiH₃", "length_ang": 2.348, "bond_order": 0.97, "charge": 0.39, "angle_from_the_leaving_atom": 104}], "imaginary_modes_counted_as_real_per_cm": ["8i"]}, {"point": "saddle 1", "what": "Between the two ends of its descents, Si2–O10 forms and H23 moves from O6 to O11.", "unstable_mode_per_cm": "443i", "that_mode_mostly_changes": ["O6–H23", "O11–H23"], "free_energy_at_25_C_kJ_per_mol": {"ωB97M-V": 40.2, "PBE0-D3(BJ)": 45.1, "r²SCAN-D4": 43.3, "LC-ωPBE-D3(BJ)": 37.7, "ωB97M-V in C-PCM": 43.2}, "energy_without_thermal_terms_by_ωB97M-V_kJ_per_mol": -17.4, "note": "By ωB97M-V, with the thermal terms, it lies under a neighbouring minimum, and so is no barrier from that side.", "centre": "Si2", "centre's_charge": 0.51, "centre's_neighbours": [{"atoms": "Si2–F5", "group": "F, which leaves", "length_ang": 1.707, "bond_order": 0.5, "charge": -0.61, "hydrogen_bonds_accepted": 1}, {"atoms": "Si2–Si1", "group": "SiH₃", "length_ang": 2.347, "bond_order": 0.97, "charge": 0.41, "angle_from_the_leaving_atom": 103}, {"atoms": "Si2–Si3", "group": "SiH₃", "length_ang": 2.344, "bond_order": 0.97, "charge": 0.4, "angle_from_the_leaving_atom": 101}, {"atoms": "Si2–Si4", "group": "SiH₃", "length_ang": 2.354, "bond_order": 0.97, "charge": 0.38, "angle_from_the_leaving_atom": 100}, {"atoms": "Si2–O10", "group": "O(P)", "length_ang": 2.488, "bond_order": 0.13, "charge": -1.03, "hydrogen_bonds_accepted": 0, "angle_from_the_leaving_atom": 175}], "other_changing_bonds": [{"atoms": "O6–H23", "length_ang": 1.222, "bond_order": 0.4}, {"atoms": "O11–H23", "length_ang": 1.184, "bond_order": 0.43}]}, {"point": "intermediate 1", "what": "an adduct", "molecules": "Si₄H₁₁PO₄F⁻ + H₃O⁺ + 2 H₂O", "free_energy_at_25_C_kJ_per_mol": {"ωB97M-V": 46.8, "PBE0-D3(BJ)": 51.7, "r²SCAN-D4": 50.8, "LC-ωPBE-D3(BJ)": 44.2, "ωB97M-V in C-PCM": 52.9}, "energy_without_thermal_terms_by_ωB97M-V_kJ_per_mol": -17.0, "centre": "Si2", "centre's_charge": 0.51, "centre's_neighbours": [{"atoms": "Si2–F5", "group": "F, which leaves", "length_ang": 1.717, "bond_order": 0.49, "charge": -0.61, "hydrogen_bonds_accepted": 1}, {"atoms": "Si2–Si1", "group": "SiH₃", "length_ang": 2.345, "bond_order": 0.97, "charge": 0.41, "angle_from_the_leaving_atom": 102}, {"atoms": "Si2–Si3", "group": "SiH₃", "length_ang": 2.342, "bond_order": 0.97, "charge": 0.4, "angle_from_the_leaving_atom": 101}, {"atoms": "Si2–Si4", "group": "SiH₃", "length_ang": 2.353, "bond_order": 0.97, "charge": 0.38, "angle_from_the_leaving_atom": 98}, {"atoms": "Si2–O10", "group": "O(P)", "length_ang": 2.419, "bond_order": 0.15, "charge": -1.03, "hydrogen_bonds_accepted": 0, "angle_from_the_leaving_atom": 175}]}, {"point": "saddle 2", "what": "Between the two ends of its descents, Si2–F5 breaks and H26 moves from O11 to F5.", "unstable_mode_per_cm": "92i", "that_mode_mostly_changes": ["Si2–F5", "F5–H26"], "free_energy_at_25_C_kJ_per_mol": {"ωB97M-V": 61.3, "PBE0-D3(BJ)": 65.6, "r²SCAN-D4": 64.2, "LC-ωPBE-D3(BJ)": 57.4, "ωB97M-V in C-PCM": 65.5}, "energy_without_thermal_terms_by_ωB97M-V_kJ_per_mol": -3.1, "centre": "Si2", "centre's_charge": 0.46, "centre's_neighbours": [{"atoms": "Si2–F5", "group": "F, which leaves", "length_ang": 2.224, "bond_order": 0.18, "charge": -0.63, "hydrogen_bonds_accepted": 1}, {"atoms": "Si2–Si1", "group": "SiH₃", "length_ang": 2.341, "bond_order": 0.97, "charge": 0.42, "angle_from_the_leaving_atom": 80}, {"atoms": "Si2–Si3", "group": "SiH₃", "length_ang": 2.344, "bond_order": 0.97, "charge": 0.4, "angle_from_the_leaving_atom": 80}, {"atoms": "Si2–Si4", "group": "SiH₃", "length_ang": 2.347, "bond_order": 0.97, "charge": 0.4, "angle_from_the_leaving_atom": 82}, {"atoms": "Si2–O10", "group": "O(P)", "length_ang": 1.804, "bond_order": 0.51, "charge": -0.97, "hydrogen_bonds_accepted": 0, "angle_from_the_leaving_atom": 178}], "other_changing_bonds": [{"atoms": "F5–H26", "length_ang": 1.282, "bond_order": 0.29}, {"atoms": "O11–H26", "length_ang": 1.096, "bond_order": 0.54}]}, {"point": "the products' complex", "molecules": "Si₄H₁₁PO₄ + HF + 3 H₂O", "free_energy_at_25_C_kJ_per_mol": {"ωB97M-V": 25.2, "PBE0-D3(BJ)": 12.6, "r²SCAN-D4": 19.3, "LC-ωPBE-D3(BJ)": 14.1, "ωB97M-V in C-PCM": 30.2}, "energy_without_thermal_terms_by_ωB97M-V_kJ_per_mol": -31.8, "centre": "Si2", "centre's_charge": 0.45, "centre's_neighbours": [{"atoms": "Si2–F5", "group": "FH, which leaves", "length_ang": 5.123, "bond_order": 0, "charge": -0.57, "hydrogen_bonds_accepted": 1}, {"atoms": "Si2–Si1", "group": "SiH₃", "length_ang": 2.347, "bond_order": 0.97, "charge": 0.4}, {"atoms": "Si2–Si3", "group": "SiH₃", "length_ang": 2.35, "bond_order": 0.97, "charge": 0.39}, {"atoms": "Si2–Si4", "group": "SiH₃", "length_ang": 2.354, "bond_order": 0.97, "charge": 0.38}, {"atoms": "Si2–O10", "group": "O(P)", "length_ang": 1.697, "bond_order": 0.66, "charge": -0.96, "hydrogen_bonds_accepted": 0}]}], "barrier": {"at_25_C_kJ_per_mol": {"ωB97M-V": 61.3, "PBE0-D3(BJ)": 65.6, "r²SCAN-D4": 64.2, "LC-ωPBE-D3(BJ)": 57.4, "ωB97M-V in C-PCM": 65.5}, "range_over_the_methods_kJ_per_mol": 8.2, "that_range_as_percent_of_ωB97M-V's_barrier": 13, "by_ωB97M-V_it_runs": "from the separate reactants to saddle 2", "its_parts_by_ωB97M-V_kJ_per_mol": {"energy_in_a_vacuum": -67.1, "the_continuum": 64.0, "zero_point_energy": 4.8, "thermal_enthalpy": -2.4, "minus_T_times_entropy": 62.0}, "the_same_rise_by_the_structures'_B3LYP-D4_kJ_per_mol": 67.7}, "rates": [{"celsius": 25, "barrier_by_ωB97M-V_kJ_per_mol": 61.3, "log10_of_the_rate_per_second_with_1_mol_per_L_of_etchant": {"ωB97M-V": 2.0, "PBE0-D3(BJ)": 1.3, "r²SCAN-D4": 1.6, "LC-ωPBE-D3(BJ)": 2.7, "ωB97M-V in C-PCM": 1.3}, "log10_of_the_dilute_rate_constant_from_the_separate_reactants_by_ωB97M-V_L_per_mol_s": 2.0}, {"celsius": 80, "barrier_by_ωB97M-V_kJ_per_mol": 72.8, "log10_of_the_rate_per_second_with_1_mol_per_L_of_etchant": {"ωB97M-V": 2.1, "PBE0-D3(BJ)": 1.5, "r²SCAN-D4": 1.7, "LC-ωPBE-D3(BJ)": 2.7, "ωB97M-V in C-PCM": 1.5}}, {"celsius": 160, "barrier_by_ωB97M-V_kJ_per_mol": 89.5, "log10_of_the_rate_per_second_with_1_mol_per_L_of_etchant": {"ωB97M-V": 2.2, "PBE0-D3(BJ)": 1.6, "r²SCAN-D4": 1.8, "LC-ωPBE-D3(BJ)": 2.6, "ωB97M-V in C-PCM": 1.7}}], "net_reaction": {"about": "That bond's reaction with the neutral reagent, between separate molecules in the continuum with no explicit water, each at 1 mol/L but for water, which is pure. Against eight measured equilibria, ωB97M-V's net reactions are 28 kJ/mol (109%) too favourable for the four in which HF replaces a borate's OH, and 6 (47%) off on average for the rest. Against the NBS tables (Wagman et al., J. Phys. Chem. Ref. Data 11, Suppl. 2, 1982), ωB97M-V in SMD hydrates a lone HF 14 kJ/mol (43%) too weakly, and a water 4 kJ/mol (16%) too strongly, which by itself makes the side with HF too high.", "smiles": "F[Si]([SiH3])([SiH3])[SiH3] + O=P(O)(O)O >> F + O=P(O)(O)O[Si]([SiH3])([SiH3])[SiH3]", "free_energy_at_25_C_kJ_per_mol": {"ωB97M-V": 31.5, "PBE0-D3(BJ)": 29.1, "r²SCAN-D4": 36.1, "LC-ωPBE-D3(BJ)": 25.6, "CCSD(T)": 29.4, "ωB97M-V in C-PCM": 30.9}, "energy_without_thermal_terms_by_ωB97M-V_kJ_per_mol": 18.8}, "other_saddles_or_held_points": {"about": "These are the structures' own B3LYP-D4 energies, with no thermal terms, above the reactants' complex. None is on the paths above.", "list": [{"between": ["the reactants' complex", "the products' complex"], "is_a_saddle": true, "energy_kJ_per_mol": 58.7, "changing_bonds_ang": ["Si–Si 2.39", "Si–Si 2.39", "Si–F 1.79", "Si–O 1.85", "O–H 1.03", "O–H 1.03", "O–H 1.53", "O–H 1.52"]}]}, "starts_in_the_search": 9842, "series": ["Si–F, with H or SiH₃ on the centre, in which what changes is the number of SiH₃ groups on the centre", "Si(SiH₃)₃–F with each etchant"], "structures_ang": {"the separate cluster": ["F -0.665 1.652 -1.387", "Si -0.177 0.442 -0.370", "Si -0.262 -1.583 -1.567", "Si 2.020 0.928 0.317", "Si -1.659 0.408 1.457", "H 0.639 -1.534 -2.748", "H 0.185 -2.668 -0.656", "H -1.647 -1.870 -2.024", "H 2.937 0.975 -0.852", "H 2.462 -0.149 1.241", "H 2.073 2.232 1.028", "H -1.228 -0.676 2.378", "H -1.630 1.705 2.182", "H -3.047 0.138 1.001"], "the reactants' complex": ["Si 0.182 -3.401 -1.226", "Si 2.279 -2.361 -1.071", "Si 3.175 -2.351 1.099", "Si 2.415 -0.273 -2.138", "F 3.306 -3.346 -1.958", "O 0.415 1.542 0.729", "P -0.310 0.154 0.546", "O -1.172 -0.125 1.827", "O -1.287 0.274 -0.681", "O 0.695 -0.911 0.343", "O -3.486 1.007 1.955", "O -2.966 2.272 -0.427", "O -1.015 3.780 0.744", "H -0.335 -3.782 0.113", "H 0.286 -4.649 -2.037", "H -0.814 -2.522 -1.890", "H 3.529 -0.974 1.532", "H 4.421 -3.169 1.148", "H 2.224 -2.929 2.083", "H 2.937 0.766 -1.213", "H 3.341 -0.348 -3.304", "H 1.089 0.169 -2.641", "H -0.146 2.372 0.770", "H -2.077 0.345 1.904", "H -2.369 2.996 -0.125", "H -3.567 1.649 2.678", "H -3.497 1.540 1.126", "H -3.499 2.622 -1.157", "H -1.961 1.026 -0.653", "H -0.551 4.507 0.298", "H -1.244 4.121 1.625"], "saddle 1": ["Si 1.433 3.198 -0.673", "Si 0.032 1.583 0.293", "Si -1.633 0.774 -1.144", "Si 1.191 0.191 1.797", "F -0.894 2.492 1.403", "O 1.354 -2.083 -0.656", "P 1.664 -1.052 -1.726", "O 0.984 -1.473 -3.110", "O 3.238 -1.224 -1.925", "O 1.278 0.366 -1.483", "O -0.761 -2.966 0.063", "O -2.261 0.675 3.029", "O -2.429 -1.601 1.520", "H 1.151 3.362 -2.122", "H 2.863 2.829 -0.507", "H 1.233 4.524 -0.021", "H -1.524 1.467 -2.455", "H -1.546 -0.685 -1.382", "H -2.985 1.072 -0.593", "H 2.581 -0.058 1.344", "H 1.261 0.928 3.091", "H 0.523 -1.105 2.061", "H 0.249 -2.474 -0.308", "H 1.146 -2.394 -3.380", "H 3.641 -0.569 -2.520", "H -1.346 -2.352 0.622", "H -1.286 -3.207 -0.719", "H -1.756 0.573 3.851", "H -1.857 1.442 2.579", "H -3.253 -1.462 1.029", "H -2.292 -0.770 2.040"], "intermediate 1": ["Si 1.434 3.215 -0.682", "Si 0.063 1.560 0.256", "Si -1.628 0.770 -1.159", "Si 1.219 0.180 1.772", "F -0.865 2.456 1.389", "O 1.304 -2.061 -0.681", "P 1.663 -1.030 -1.716", "O 1.048 -1.419 -3.145", "O 3.250 -1.180 -1.873", "O 1.272 0.395 -1.485", "O -0.815 -2.975 0.143", "O -2.225 0.643 2.996", "O -2.452 -1.623 1.522", "H 1.150 3.395 -2.130", "H 2.870 2.865 -0.525", "H 1.217 4.530 -0.014", "H -1.529 1.463 -2.471", "H -1.551 -0.689 -1.400", "H -2.975 1.072 -0.597", "H 2.605 -0.095 1.319", "H 1.303 0.936 3.054", "H 0.536 -1.104 2.064", "H 0.081 -2.507 -0.228", "H 1.213 -2.339 -3.415", "H 3.656 -0.527 -2.468", "H -1.425 -2.342 0.694", "H -1.333 -3.275 -0.625", "H -1.719 0.536 3.816", "H -1.812 1.401 2.539", "H -3.266 -1.465 1.020", "H -2.288 -0.787 2.032"], "saddle 2": ["Si -1.734 -2.575 1.662", "Si -0.712 -0.830 0.484", "Si -0.026 0.965 1.828", "Si 0.397 -1.539 -1.459", "F 1.073 -1.723 1.465", "O -3.422 0.372 -2.408", "P -2.421 0.966 -1.328", "O -3.221 2.086 -0.534", "O -1.214 1.454 -2.034", "O -2.193 -0.105 -0.247", "O 3.294 -0.977 1.061", "O 3.389 1.089 -0.398", "O 1.196 2.435 -1.207", "H -3.208 -2.597 1.448", "H -1.192 -3.889 1.225", "H -1.487 -2.440 3.122", "H -0.352 0.636 3.243", "H -0.756 2.215 1.482", "H 1.428 1.239 1.753", "H 1.549 -0.674 -1.816", "H -0.543 -1.562 -2.613", "H 0.909 -2.922 -1.265", "H -4.266 0.036 -2.055", "H -3.459 2.868 -1.062", "H 0.992 3.173 -0.613", "H 2.268 -1.310 1.256", "H 2.536 1.520 -0.676", "H 3.296 -0.126 0.460", "H 3.859 0.889 -1.223", "H 0.320 2.060 -1.462", "H 3.702 -0.734 1.910"], "the products' complex": ["Si 0.438 1.172 3.208", "Si 0.452 0.805 0.890", "Si -0.294 2.689 -0.299", "Si 2.606 0.198 0.162", "F -2.033 0.912 -3.589", "O 0.322 -1.882 -1.167", "P -0.875 -1.775 -0.165", "O -0.680 -2.942 0.851", "O -2.224 -1.835 -0.785", "O -0.681 -0.430 0.624", "O 0.352 -0.322 -3.188", "O -3.387 0.363 -1.689", "O 1.336 -2.944 2.454", "H 1.390 2.264 3.538", "H -0.922 1.554 3.668", "H 0.853 -0.068 3.918", "H -1.751 2.885 -0.075", "H 0.441 3.889 0.180", "H -0.050 2.522 -1.754", "H 2.707 0.196 -1.319", "H 3.537 1.227 0.697", "H 3.012 -1.131 0.685", "H 0.303 -1.252 -1.983", "H 0.136 -2.913 1.463", "H -2.972 -0.456 -1.292", "H -0.502 0.145 -3.339", "H 1.000 0.380 -3.016", "H -2.623 0.704 -2.762", "H -3.335 1.049 -1.004", "H 2.169 -2.779 1.983", "H 1.275 -2.227 3.106"]}, "run_times": ["search by a learned potential (OrbMol-v2) plus a model of solvation (31 atoms): 752 s on 32 vCPUs (AMD EPYC).", "convergence of saddles, with the descents to their ends, by B3LYP-D4 in C-PCM water, in PySCF, 3 runs (31 atoms): 903 to 997 s each on 16 vCPUs (AMD EPYC).", "relaxation of the lowest candidates by B3LYP-D4 in C-PCM water, in PySCF, 3 runs (31 atoms): 515 to 812 s each on 16 vCPUs (AMD EPYC, Intel Xeon).", "vibrations by B3LYP-D4 in C-PCM water, in PySCF, 5 runs (31 atoms): 725 to 1,455 s each on 32 vCPUs (AMD EPYC, Intel Xeon).", "search by a learned potential (OrbMol-v2) plus a model of solvation, 3 runs (14 to 20 atoms): 19 to 474 s each on 16 vCPUs (AMD EPYC, Intel Xeon).", "relaxation of the lowest candidates by B3LYP-D4 in C-PCM water, in PySCF, 4 runs (2 to 17 atoms): 12 to 276 s each on 4 vCPUs (AMD EPYC).", "vibrations by B3LYP-D4 in C-PCM water, in PySCF, 3 runs (14 to 20 atoms): 146 to 410 s each on 16 vCPUs (AMD EPYC).", "search by a learned potential (OrbMol-v2) plus a model of solvation, 2 runs (2 to 8 atoms): 11 to 161 s each on 4 vCPUs (AMD EPYC).", "vibrations by B3LYP-D4 in C-PCM water, in PySCF, 2 runs (2 to 8 atoms): 7 to 79 s each on 4 vCPUs (AMD EPYC).", "relaxation of the lowest candidates by B3LYP-D4 in C-PCM water, in PySCF (20 atoms): 424 s on 8 vCPUs (Intel Xeon).", "def2-TZVPD single points in PySCF, in four functionals in SMD water, and in ωB97M-V also in C-PCM and a vacuum, 5 runs (31 atoms): 953 to 1,050 s each on 8 vCPUs (AMD EPYC, Intel Xeon).", "def2-TZVPD single points in PySCF, in four functionals in SMD water, and in ωB97M-V also in C-PCM and a vacuum, 5 runs (2 to 20 atoms): 11 to 465 s each on 4 vCPUs (AMD EPYC)."]}